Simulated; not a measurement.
{"formula": "TiRhPdIn", "space_group": "I-4m2", "property": "relaxed structure and formation energy", "method": {"name": "r²SCAN", "program": "dft", "known_error": "On alloys and other crystals with few anions or none in our tests, it missed measured formation enthalpies by 0.05 eV per atom and volumes by 1.5% on average. Its competing phases and elements may have used any of our builds. Put on one zero, their energies agreed within 0.13 meV per atom in nine of ten, but about one magnetic run in fifty ended in another state."}, "notes": ["A learned potential took the relaxation's first steps, and DFT finished it. No distortion of lower symmetry was looked for, except any that an order of spins or orbitals brings, so the crystal may be unstable against one.", "The hull is built from a list of measured and predicted phases of these elements, in the same method. Most of those were relaxed by a learned potential and then loosely by DFT, which in a few left the potential's cell as it was.", "In our tests the cohesive energies of 22 transition metals missed by 0.4 eV per atom on average, and a compound carries its elements' errors in proportion.", "The states at the Fermi level are averaged over about 0.1 eV.", "Our list of phases has no other structure of this formula, so none was compared."], "structure": {"cell": {"a": 4.136, "c": 7.397}, "sites": [["Ti", "2a", 0, 0, 0], ["Rh", "2c", 0, 0.5, 0.25], ["Pd", "2d", 0, 0.5, 0.75], ["In", "2b", 0, 0, 0.5]], "relaxed_in": "r²SCAN", "before_relaxation": {"source": "a calculated one from the Alexandria database", "space_group": "I-4m2", "cell": {"a": 4.161, "c": 7.474}, "sites": [["Ti", "2a", 0, 0, 0], ["Rh", "2c", 0, 0.5, 0.25], ["Pd", "2d", 0, 0.5, 0.75], ["In", "2b", 0, 0, 0.5]]}}, "values": {"formation_energy_eV_per_atom": -0.676, "energy_above_hull_meV_per_atom": 23, "cohesive_energy_eV_per_atom": 4.83, "band_gap_eV": 0.0, "states_at_fermi_level_per_eV_per_atom": 0.25, "unenhanced_sommerfeld_coefficient_mJ_per_K2_per_mol_of_atoms": 0.59, "density_g_per_cm3": 9.76, "volume_Å3_per_atom": 15.82, "magnetic_order": "none", "dimensions_of_bonding": 3, "is_polar": false, "nearest_neighbours_Å": {"Rh–In": 2.77, "Ti–Pd": 2.77, "Ti–Rh": 2.77}, "neighbours": {"Ti": "4 Rh at 2.77 Å, 4 Pd at 2.77 Å and 4 In at 2.92 Å [cuboctahedron]", "Rh": "4 Ti at 2.77 Å, 4 In at 2.77 Å and 4 Pd at 2.92 Å [cuboctahedron]", "Pd": "4 Ti at 2.77 Å, 4 In at 2.77 Å and 4 Rh at 2.92 Å [cuboctahedron]", "In": "4 Rh at 2.77 Å, 4 Pd at 2.77 Å and 4 Ti at 2.92 Å [cuboctahedron]"}, "lowest_mixture_of_other_formulas": [{"formula": "Ti9Rh11", "space_group": "I4/m", "share_of_atoms": 0.455, "formation_energy_eV_per_atom": -0.842, "structure_is_from": "our own calculations"}, {"formula": "Pd2In3", "space_group": "P-3m1", "share_of_atoms": 0.292, "formation_energy_eV_per_atom": -0.556, "structure_is_from": "the Materials Project"}, {"formula": "Pd2TiIn", "space_group": "Fm-3m", "share_of_atoms": 0.182, "formation_energy_eV_per_atom": -0.619, "structure_is_from": "the Materials Project"}, {"formula": "Pd13In9", "space_group": "P-3m1", "share_of_atoms": 0.071, "formation_energy_eV_per_atom": -0.588, "structure_is_by_analogy": true}], "energy_above_that_mixture_meV_per_atom": 23}, "notes_on_the_results": {"notes": ["The formation energy is relative to ω-Ti (lower in r²SCAN than its usual form), fcc Rh, fcc Pd (ferromagnetic in r²SCAN, unlike the real metal; the moments lower that metal by about 10 meV per Pd atom) and tetragonal In.", "No lower state came from starting with parallel or opposed spins.", "It has no gap, as the valence and conduction bands overlap, by at least 0.45 eV."]}, "run_times": {"relaxation_and_ground_state": ["The learned potential PET-MAD, first guess at the structure, which DFT may not use (4 atoms): 14 s on 4 vCPUs (AMD EPYC).", "r²SCAN single point, 7 runs: from 7 s (4 atoms, 600 k-points, light settings) to 25 s (8 atoms, 300 k-points, spin-polarised, light settings) on 4 vCPUs (AMD EPYC), summing to 92 s.", "r²SCAN single point (8 atoms, 300 k-points, spin-polarised, light settings): 11 s on 16 vCPUs (AMD EPYC).", "r²SCAN relaxation (4 atoms, 600 k-points, 6 steps): 17 s on 4 vCPUs (AMD EPYC).", "r²SCAN relaxation (4 atoms, 3,456 k-points, 5 steps): 13 s on 16 vCPUs (AMD EPYC).", "r²SCAN single point with band energies, 2 runs (4 atoms, 800 k-points): 9 s (bands at 23 k-points) and 20 s (bands at 301 k-points) on 4 vCPUs (AMD EPYC).", "r²SCAN single point with band energies (4 atoms, 800 k-points, bands at 970 k-points): 12 s on 16 vCPUs (AMD EPYC).", "Together these used 20 vCPU-minutes."]}}